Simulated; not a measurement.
{"formula": "C12H9NO3", "space_group": "P-1", "property": "electric field gradients and quadrupole couplings", "method": {"name": "r²SCAN+rVV10", "program": "dft", "known_error": "In our tests on 74 crystals, 83 quadrupole couplings of various elements lay typically 10% from the measured ones, and within 25% four times in five, though small ones can be far off."}, "notes": ["The gradients are for atoms at rest. Vzz is the tensor's principal value of largest size. A coupling is the size of eQVzz/h, for the isotope's tabulated quadrupole moment Q (Stone, IAEA, INDC(NDS)-0833, 2021). A site's number counts its element's sites in the structure's order.", "Our tests had no ²H, and no ¹⁴N in a molecule. Where water or a CH₃, NH₃ or NH₄ group turns, a measured coupling is an average, and can be far smaller."], "caution": "Some of these results are doubtful; see the notes after them.", "values": {"sites": {"C1": {"Vzz_1e21_V_per_m2": 3.52, "asymmetry": 0.38}, "C2": {"Vzz_1e21_V_per_m2": 3.41, "asymmetry": 0.19}, "C3": {"Vzz_1e21_V_per_m2": 1.99, "asymmetry": 0.85}, "C4": {"Vzz_1e21_V_per_m2": -3.12, "asymmetry": 0.69}, "C5": {"Vzz_1e21_V_per_m2": 3.02, "asymmetry": 0.04}, "C6": {"Vzz_1e21_V_per_m2": -2.13, "asymmetry": 0.04}, "C7": {"Vzz_1e21_V_per_m2": 3.3, "asymmetry": 0.26}, "C8": {"Vzz_1e21_V_per_m2": 1.34, "asymmetry": 0.36}, "C9": {"Vzz_1e21_V_per_m2": -1.53, "asymmetry": 0.02}, "C10": {"Vzz_1e21_V_per_m2": -2.68, "asymmetry": 0.05}, "C11": {"Vzz_1e21_V_per_m2": -1.26, "asymmetry": 0.15}, "C12": {"Vzz_1e21_V_per_m2": 3.39, "asymmetry": 0.59}, "H1": {"Vzz_1e21_V_per_m2": 2.82, "asymmetry": 0.06, "isotope": "2H", "quadrupole_coupling_size_MHz": 0.195, "highest_NQR_line_MHz": 0.149}, "H2": {"Vzz_1e21_V_per_m2": 2.67, "asymmetry": 0.04, "isotope": "2H", "quadrupole_coupling_size_MHz": 0.184, "highest_NQR_line_MHz": 0.14}, "H3": {"Vzz_1e21_V_per_m2": 2.7, "asymmetry": 0.04, "isotope": "2H", "quadrupole_coupling_size_MHz": 0.187, "highest_NQR_line_MHz": 0.142}, "H4": {"Vzz_1e21_V_per_m2": 2.69, "asymmetry": 0.03, "isotope": "2H", "quadrupole_coupling_size_MHz": 0.186, "highest_NQR_line_MHz": 0.141}, "H5": {"Vzz_1e21_V_per_m2": 2.85, "asymmetry": 0.06, "isotope": "2H", "quadrupole_coupling_size_MHz": 0.197, "highest_NQR_line_MHz": 0.151}, "H6": {"Vzz_1e21_V_per_m2": 3.74, "asymmetry": 0.15, "isotope": "2H", "quadrupole_coupling_size_MHz": 0.258, "highest_NQR_line_MHz": 0.204}, "H7": {"Vzz_1e21_V_per_m2": 2.86, "asymmetry": 0.04, "isotope": "2H", "quadrupole_coupling_size_MHz": 0.198, "highest_NQR_line_MHz": 0.15}, "H8": {"Vzz_1e21_V_per_m2": 2.7, "asymmetry": 0.07, "isotope": "2H", "quadrupole_coupling_size_MHz": 0.187, "highest_NQR_line_MHz": 0.143}, "H9": {"Vzz_1e21_V_per_m2": 2.63, "asymmetry": 0.07, "isotope": "2H", "quadrupole_coupling_size_MHz": 0.182, "highest_NQR_line_MHz": 0.139}, "O1": {"Vzz_1e21_V_per_m2": -21.3, "asymmetry": 0.75, "isotope": "17O", "quadrupole_coupling_size_MHz": 13.2, "highest_NQR_line_MHz": 3.63}, "O2": {"Vzz_1e21_V_per_m2": -16.7, "asymmetry": 0.94, "isotope": "17O", "quadrupole_coupling_size_MHz": 10.3, "highest_NQR_line_MHz": 2.75}, "O3": {"Vzz_1e21_V_per_m2": -22.0, "asymmetry": 0.65, "isotope": "17O", "quadrupole_coupling_size_MHz": 13.6, "highest_NQR_line_MHz": 3.83}, "N": {"Vzz_1e21_V_per_m2": -2.6, "asymmetry": 0.13, "Vzz_axis": "at 61° to its shortest bond (to O)", "isotope": "14N", "quadrupole_coupling_size_MHz": 1.29, "highest_NQR_line_MHz": 1.01}}}, "structure": {"cell": {"a": 4.787, "b": 9.549, "c": 11.061, "alpha": 87.31, "beta": 77.94, "gamma": 81.27}, "sites": [["C", "2i", 0.02, 0.1996, 0.1849], ["C", "2i", 0.031, 1.0106, 0.6854], ["C", "2i", 0.0744, 0.1196, 0.2892], ["C", "2i", 0.1462, 0.8504, 0.8872], ["C", "2i", 0.195, 0.0576, 0.7607], ["C", "2i", 0.2297, 0.173, 0.3675], ["C", "2i", 0.2578, 0.9772, 0.862], ["C", "2i", 0.2664, 0.5927, 0.3357], ["C", "2i", 0.3569, 0.2242, 0.435], ["C", "2i", 0.3855, 0.6611, 0.4226], ["C", "2i", 0.4924, 0.2833, 0.5106], ["C", "2i", 0.5071, 0.5179, 0.2344], ["H", "2i", -0.0146, 0.0733, 0.6057], ["H", "2i", 0.1069, 0.298, 0.1624], ["H", "2i", 0.126, 0.6711, 0.2914], ["H", "2i", 0.1333, 0.5146, 0.3829], ["H", "2i", 0.2795, 0.1569, 0.7394], ["H", "2i", 0.2907, 0.5247, 0.103], ["H", "2i", 0.3878, 0.0125, 0.9202], ["H", "2i", 0.3597, 0.5647, 0.7227], ["H", "2i", 0.3564, 0.4052, 0.812], ["O", "2i", 0.0665, 0.6669, 0.027], ["O", "2i", 0.3905, 0.4513, 0.1492], ["O", "2i", 0.3877, 0.7959, 0.0473], ["N", "2i", 0.2052, 0.7656, 0.9942]], "relaxed_in": "r²SCAN+rVV10", "starting_structure": "a measured one from the Crystallography Open Database"}, "ground_state": {"method": "r²SCAN+rVV10", "program": "dft", "energy_above_hull_meV_per_atom": 474, "magnetic_order": "none"}, "notes_on_the_results": {"notes": ["By Löwdin's projections, N's p orbital along the axis of Vzz holds 1.13 electrons, and the two across it 1.05 each on average. These counts move charge from anions to cations, so they compare only between sites with like neighbours, and to about 0.03 electron. In our tests an imbalance of under 0.2 electron followed the gradient poorly.", "Where the asymmetry is near 1, Vzz's sign and axis say little.", "The remaining notes are on the crystal's structure and ground state.", "Its volume ends 9% smaller than in the measured structure from which it began. The calculation leaves out thermal and zero-point expansion.", "In our tests on crystals of molecules, so narrow a gap in r²SCAN+rVV10 was typically 25 to 40% narrower than HSE06's, which may itself be too narrow."]}, "run_times": {"this_property": ["r²SCAN+rVV10 single point with electric field gradients (50 atoms, 84 k-points): 23 s on 16 vCPUs (AMD EPYC).", "r²SCAN+rVV10 single point (50 atoms, 84 k-points): 16 s on 16 vCPUs (AMD EPYC).", "Together these used 10 vCPU-minutes."]}}